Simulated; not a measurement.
{"formula": "Na2U2VS6", "space_group": "C2/m", "property": "band gap", "method": {"name": "HSE06, without phonons or spin–orbit coupling", "program": "dft", "known_error": "We have no test on such magnets, and in our tests on four magnetic dioxides of actinides HSE06 missed the measured gap by 0.3 eV on average."}, "notes": ["The least direct gap is taken within one spin.", "HSE06's band edges were sought on its k-mesh, at points where the ground state's bands lie at or near their edges, and where its own levels pointed to a narrower gap. So a place that symmetry doesn't fix is usually taken from those bands, and is only rough.", "HSE06 can open a false gap in a magnetic chalcogenide, pnictide or intermetallic compound of V, Cr, Fe, Co or Ni that is really a metal, or make a real gap far too wide: in one of our tests three times the measured one.", "HSE06 with spin–orbit coupling isn't set up here for magnets.", "Spin–orbit coupling, which is left out, splits a partly filled f shell, and may change this gap markedly.", "Coordinates of k are in the reciprocal axes of the conventional cell.", "The remaining notes are on the crystal's structure and ground state.", "A partly filled 5f shell has several states in r²SCAN, and a calculation can end in one that is up to 0.1 eV per atom above the lowest, with another gap and another ranking of the magnetic orders.", "The ground state's moments on uranium are the spins alone, without the orbital moments that spin–orbit coupling brings. The real moments on uranium, and their order, may be quite different, or they may vanish.", "r²SCAN puts the filled 5f levels of uranium too high and the empty ones too low, which can close a gap, and then makes its magnetic order unreliable.", "r²SCAN can give a metal moments that are too large, or that the real one lacks, and can choose the wrong order."], "caution": "Some of these results are doubtful; see the notes after them.", "structure": {"cell": {"a": 6.724, "b": 11.545, "c": 7.042, "beta": 108.26}, "sites": [["Na", "4g", 0, 0.1666, 0], ["U", "4h", 0, 0.3353, 0.5], ["V", "2c", 0, 0, 0.5], ["S", "4i", 0.2402, 0, 0.2841], ["S", "8j", 0.2311, 0.1616, 0.7186]], "relaxed_in": "r²SCAN", "starting_structure": "a calculated one from the Alexandria database"}, "values": {"band_gap_eV": 1.73, "gap_type": "indirect", "valence_top_at": "zone-boundary point k = (0, 1, 0)", "conduction_bottom_at": "Γ", "least_direct_gap_eV": 1.91, "least_direct_gap_at": "near k = (0.29, 0, −0.38)", "band_gap_with_spin_orbit_eV": null}, "ground_state": {"method": "r²SCAN", "program": "dft", "energy_above_hull_meV_per_atom": 50, "band_gap_eV": 0.0, "band_gap_with_spin_orbit_eV": 0.0, "magnetic_order": "ferromagnetic", "kind_of_order_is_decided_in_this_method": false}, "notes_on_the_results": {"notes": ["Both edges belong to the majority spin.", "HSE06's state is the lower of two that were found with the d or f orbitals filled differently, by 46 meV per atom.", "The structure was relaxed as a metal's, since r²SCAN leaves it no gap.", "The remaining notes are on the crystal's structure and ground state.", "The magnetic order is undecided, since the lowest states are too close to rank with confidence.", "The ground state's bands, in r²SCAN, touch or overlap only slightly, and that functional can close a real gap."]}, "run_times": {"this_property": ["HSE06 single point with band energies, 2 runs (11 atoms, 63 k-points, bands at 12 k-points, spin-polarised): 12 to 25 min each on 16 vCPUs (Intel Xeon).", "PBEsol+U single point, 2 runs (11 atoms, 12 k-points, spin-polarised): 14 to 86 s each on 4 vCPUs (Intel Xeon).", "PBEsol+U search for the lowest filling of the orbitals (11 atoms, 12 k-points, spin-polarised, light settings): 2.1 min on 4 vCPUs (Intel Xeon).", "Together these used 10 vCPU-hours."]}}